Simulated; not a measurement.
{"formula": "Y3Sc3RuBi2", "space_group": "P-62m", "property": "a calculation that gave no result", "of": {"calculation": "magnetocrystalline anisotropy", "settings": {"functional": "r2SCAN", "self-consistent": false}}, "method": {"name": "magnetocrystalline anisotropy, for the crystal as relaxed in r²SCAN+rVV10", "program": "dft"}, "caution": "The crystal's structure or ground state is in some doubt; see the notes after the results.", "structure": {"cell": {"a": 7.941, "c": 4.179}, "sites": [["Y", "3f", 0.3922, 0, 0], ["Sc", "3g", 0.7767, 0, 0.5], ["Ru", "1a", 0, 0, 0], ["Bi", "2d", "1/3", "2/3", 0.5]], "relaxed_in": "r²SCAN+rVV10", "starting_structure": "a calculated one from the Open Quantum Materials Database"}, "ground_state": {"method": "r²SCAN+rVV10", "program": "dft", "energy_above_hull_meV_per_atom": 0, "magnetic_order": "ferromagnetic", "kind_of_order_is_decided_in_this_method": false}, "notes_on_the_results": {"notes": ["The anisotropy is not settled, since the spins' response to spin–orbit coupling could not be solved.", "The remaining notes are on the crystal's structure and ground state.", "The magnetic order is undecided, since no order with opposed spins was tried. DFT often gives a metal weak moments that the real one lacks, so this one's may not be real."]}, "run_times": {"this_calculation": ["r²SCAN single point with force-theorem magnetic anisotropy, stopped by an error (9 atoms, 225 k-points, spin-polarised): 48 s on 16 vCPUs (AMD EPYC)."]}}